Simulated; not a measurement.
{"formula": "RbH2I3O9", "space_group": "P1", "property": "point defect", "of": {"defect": "Cl on O's site", "site": ["O", "1a", 0.0022, 0.5773, 0.0563]}, "method": {"name": "r²SCAN supercell at one k-point, searched from several starting structures in PBEsol, corrected for its size, and set against HSE06's band edges", "program": "VASP 6.6.1, with our DFT code for the band edges and the permittivity, and pydefect 0.10.1 for the correction"}, "notes": ["The remaining notes are on the crystal's structure and ground state.", "The gap in r²SCAN is typically 20 to 30% too narrow, by our tests."], "caution": "Some of these results are doubtful; see the notes after them.", "structure": {"cell": {"a": 7.482, "b": 7.591, "c": 8.245, "alpha": 77.96, "beta": 85.04, "gamma": 82.76}, "sites": [["Rb", "1a", 0, 0, 0], ["Rb", "1a", 0.2767, 0.63, 0.3044], ["H", "1a", 0.1271, 0.8703, 0.6398], ["H", "1a", 0.1652, 0.3113, 0.6815], ["H", "1a", 0.5654, 0.2275, 0.4782], ["H", "1a", 0.7156, 0.4057, 0.8189], ["I", "1a", 0.2992, 0.5148, 0.8151], ["I", "1a", 0.4918, 0.1343, 0.2321], ["I", "1a", 0.5409, 0.9434, 0.8007], ["I", "1a", 0.7482, 0.6876, 0.4878], ["I", "1a", 0.7844, 0.5016, 0.0652], ["I", "1a", 0.9771, 0.1483, 0.4664], ["O", "1a", 0.0022, 0.5773, 0.0563], ["O", "1a", 0.0472, 0.355, 0.5002], ["O", "1a", 0.1034, 0.0015, 0.6488], ["O", "1a", 0.1792, 0.6534, 0.6457], ["O", "1a", 0.2297, 0.287, 0.7861], ["O", "1a", 0.2734, 0.0584, 0.2426], ["O", "1a", 0.3763, 0.7886, 0.9009], ["O", "1a", 0.4482, 0.2426, 0.4249], ["O", "1a", 0.4534, 0.3532, 0.0944], ["O", "1a", 0.5212, 0.4798, 0.7162], ["O", "1a", 0.5509, 0.851, 0.4999], ["O", "1a", 0.5955, 0.0179, 0.985], ["O", "1a", 0.6788, 0.6124, 0.308], ["O", "1a", 0.7409, 0.7832, 0.7954], ["O", "1a", 0.7581, 0.1626, 0.5759], ["O", "1a", 0.8251, 0.2812, 0.2043], ["O", "1a", 0.8308, 0.3875, 0.8754], ["O", "1a", 0.9103, 0.8381, 0.3819]], "relaxed_in": "r²SCAN", "starting_structure": "a measured one from the Crystallography Open Database"}, "values": {"host_band_gap_eV": 4.84, "stable_charges": [1, 0, -1], "transition_levels": [{"charges": "+1/0", "above_valence_band_eV": 2.55, "below_conduction_band_eV": 2.3}, {"charges": "0/-1", "above_valence_band_eV": 2.72, "below_conduction_band_eV": 2.13}], "formation_energy_with_fermi_level_at_valence_band_top_eV": {"+1": 0.13, "0": 2.68, "-1": 5.4}, "formation_energy_with_fermi_level_in_mid_gap_eV": 2.55, "growth_for_these_energies": {"chemical_potentials_from_elements_at_0_K_eV": {"Cl": -1.2, "O": 0.0}, "in_equilibrium_with": ["Cl₂ gas at 1000 K and 1 bar", "solid H₂O from the Materials Project", "solid RbIO₃ from the Materials Project"]}, "unpaired_electrons": {"+1": 0, "0": 1, "-1": 0}, "capture_of_a_carrier": {"charge_before": 0, "captures": "hole", "zero_phonon_line_eV": 2.55, "relaxation_energy_eV": 1.42, "mean_phonon_energy_meV": 43, "huang_rhys_factor": 32.9, "classical_barrier_to_nonradiative_capture_eV": 0.22, "emission_peak_if_radiative_eV": 1.13, "emission_width_at_300_K_eV": 0.71}}, "ground_state": {"method": "r²SCAN", "program": "our DFT code", "energy_above_hull_meV_per_atom": 0, "magnetic_order": "none"}, "notes_on_the_results": {"notes": ["Charges from +1 to −1 were calculated, in a supercell of 60 atoms whose images lie 10.0 Å apart. There, at one mean-value k-point, away from Γ, VASP relaxed twelve defect structures with PBEsol, and then, with r²SCAN, the best at each charge that the defect held. A relaxation stops, often at its first step in the second functional, once it is predicted to gain under 4 meV more in the first or 8 meV in the second, and that gain is counted. One that runs out of steps may have up to 50 meV left. The size correction (after Kumagai and Oba) uses a static permittivity of 6.9 to 14.0 by axis. Of three sites it is on the one that is lowest at a charge of +1, by 0.11 and 0.12 eV in PBEsol. Its other charges were started only there, and on another site its levels may differ. Of the 18 sites that O has, only three were calculated.", "Aligned by the mean electrostatic potential, HSE06's valence-band top lies 0.56 eV below r²SCAN's, and its conduction-band bottom 0.33 eV above r²SCAN's, whose gap is 3.95 eV with the supercell's settings. These values leave out spin–orbit coupling, which narrows the ground state's gap by 0.10 eV. Unless it is said below, a deep level stays put while those edges move, so its depth changes by that edge's shift.", "At a charge of +1, it has 2 I at 2.41 to 3.04 Å, 1 O at 2.94 Å and 2 Rb at 3.25 to 3.29 Å, where O had 2 I at 1.79 to 2.91 Å, 1 O at 2.76 Å and 2 Rb at 3.14 Å. At a charge of 0, with one unpaired electron and 76% of the atoms' spin on one I and one Cl, it has 2 I at 2.71 to 2.93 Å, 2 Rb at 3.10 to 3.29 Å and 3 O at 3.17 to 3.26 Å, where O had 2 I at 1.79 to 2.91 Å, 1 O at 2.76 Å and 2 Rb at 3.14 Å, and lies 0.6 Å off the site. At a charge of −1, it has 2 I at 2.81 to 3.07 Å, 2 Rb at 2.98 to 3.08 Å and 2 O at 2.98 to 3.16 Å, where O had 2 I at 1.79 to 2.91 Å and 2 Rb at 3.14 Å, and lies 0.8 Å off the site.", "By these energies the crystal can't form from H₂, I₂ and O₂ at 1000 K and 1 bar (−0.71 eV for H, −1.06 eV for I and −1.10 eV for O), so the growth that needs the least of those gases is taken, whether or not it is the best.", "At a charge of 0 the defect can capture a hole from the valence-band top, which frees 2.55 eV. The atoms then move, by 6.0 amu^½ Å in mass-weighted distance, and give 1.42 eV to phonons, so the emission peaks at 1.13 eV. Of that relaxation, 0.34 eV is the correction for the cell's size, mostly for the ions' polarisation beyond it. The motion and its forces are only those within the cell. By the forces that set off that motion, the phonons' mean energy is 43 meV, and so the Huang–Rhys factor is 33. That makes the band 0.58 eV wide at half its height in the cold, and 0.71 eV at 300 K. The two states' parabolas cross 0.22 eV up, which is the classical barrier to capture without light. Any error in HSE06's gap passes into these energies. Stiff modes rule the phonons' mean energy, so the Huang–Rhys factor is a lower bound. The hole is taken from its band's edge, though by this method it first traps itself in this crystal, by 0.75 eV, which would lower the zero-phonon line by as much. In our tests in GaN, this method's emission peaks were 0.15 to 0.9 eV too low.", "The charge 0 is stable by only 0.08 eV, which is within this method's error, so it may not be stable at all. Only the nearest neighbours are listed, so longer bonds may be left out. HSE06 often makes so wide a gap too narrow, by a few tenths of an eV or, in the widest, by over 2 eV, so levels may lie further from one edge or both than is given, and one just inside the true gap may be missed. The edges' error also passes into the formation energies of charged states, and of those with a shallow or localised carrier."], "on_the_method": {"known_error": "Twenty donors' levels were 0.15 eV from measured ones on average, but the seven deeper than 0.1 eV were 0.4 off and the worst 1.4; formation energies were 0.5 eV off for Schottky and Frenkel pairs, nearly all in halides, and a like calculation of neutral oxygen vacancies was 0.8 eV off."}}, "run_times": {"this_property": ["Our DFT code, r²SCAN single point (30 atoms, 3×3×3 k-mesh): 15 s on 16 vCPUs (AMD EPYC).", "Our DFT code, HSE06 single point with band energies (30 atoms, 18 k-points, bands at 4 k-points): 5.5 min on 16 vCPUs (AMD EPYC).", "Our DFT code, r²SCAN single point with band energies (30 atoms, 48 k-points, bands at 4 k-points): 19 s on 16 vCPUs (AMD EPYC).", "Our DFT code, r²SCAN DFPT Γ-point phonons, permittivity and Born charges with their ground state (30 atoms, 3×3×3 k-mesh, further k-points of its own for the field's response): 2.9 min on 16 vCPUs (AMD EPYC).", "pydefect, finite-size charge corrections, 13 runs: 2 to 3 s each on 4 vCPUs (AMD EPYC), summing to 33 s.", "Its runs, timed or not, include those on the perfect crystal, and any on an element, but not those behind its hull of competing phases."]}}